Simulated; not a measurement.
{"formula": "La3SnO", "space_group": "Imm2", "property": "plasma frequency and Fermi velocity", "method": {"name": "r²SCAN+rVV10", "program": "The DFT code and BoltzTraP2 26.3.1", "known_error": "In our tests on 28 metals, its plasma frequencies missed the measured ones by 13% in the median and were mostly too high, most of all in the magnets Fe and FeSn, at 1.7 and 2.6 times the measured."}, "notes": ["BoltzTraP2 interpolated the bands from 605 irreducible k-points. The sums over the Fermi surface are at 300 K, without spin–orbit coupling. The plasma frequency is Drude's, unscreened. All electrons are taken to have one mean free path λ, which isn't calculated. Correlations that make electrons heavier are left out.", "These are the figures of the magnetic order that is given, and can change much with that order."], "caution": "The crystal's structure or ground state is in some doubt; see the notes after the results.", "structure": {"cell": {"a": 4.325, "b": 5.219, "c": 12.352}, "sites": [["La", "2a", 0, 0, 0], ["La", "2a", 0, 0, 0.4246], ["La", "2b", 0, 0.5, 0.2048], ["Sn", "2b", 0, 0.5, 0.7055], ["O", "2b", 0, 0.5, 0.0114]], "relaxed_in": "r²SCAN+rVV10", "starting_structure": "a calculated one from the Alexandria database"}, "values": {"plasma_frequency_eV": 2.71, "rms_fermi_velocity_1e5_m_per_s": 3.08, "resistivity_times_mean_free_path_1e-16_ohm_m2": 22.5, "lowest_plasma_frequency_eV": 2.38, "highest_plasma_frequency_eV": 3.08, "resistivity_times_mean_free_path_along_best_axis_1e-16_ohm_m2": 17.0, "resistivity_times_mean_free_path_along_worst_axis_1e-16_ohm_m2": 28.4, "spin_polarisation_of_current_percent": 3}, "ground_state": {"method": "r²SCAN+rVV10", "program": "dft", "energy_above_hull_meV_per_atom": 86, "magnetic_order": "ferromagnetic", "kind_of_order_is_decided_in_this_method": false}, "notes_on_the_results": {"notes": ["The plasma frequency is 3.08 eV along b, 2.62 along c and 2.38 along a, with a root mean square of 2.71.", "The resistivity times λ is 17.0 × 10⁻¹⁶ Ω m² along b, 25.6 along c and 28.4 along a, with a harmonic mean of 22.5.", "The mean plasma frequency is 1.95 eV for the majority spin and 1.88 eV for the minority spin, which add in squares. In these sums the two spins have 0.39 and 0.43 states per eV and atom, with root-mean-square velocities of 3.20 and 2.96 × 10⁵ m/s. With one relaxation time, the current's spin polarisation is 3%, in favour of the majority spin.", "The remaining notes are on the crystal's structure and ground state.", "The crystal lies 86 meV per atom above another structure of this formula, one from Alexandria in space group Pm-3m.", "DFT often gives a metal weak moments that the real one lacks, so this one's may not be real."]}, "run_times": {"this_property": ["r²SCAN+rVV10 single point with band energies, 5 runs (5 atoms, 648 k-points, spin-polarised): from 28 s (bands at 98 k-points) to 50 s (bands at 605 k-points) on 16 vCPUs (AMD EPYC), summing to 3.2 min.", "BoltzTraP2, band interpolation and Boltzmann transport, 3 runs (5 atoms): from 4 s (10 bands, 98 irreducible k-points) to 6 s (10 bands, 605 irreducible k-points) on 4 vCPUs (AMD EPYC), summing to 15 s.", "Together these used 52 vCPU-minutes."]}}